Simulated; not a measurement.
{"formula": "Cu6TaNbSe8", "space_group": "F-43m", "property": "large polarons", "method": {"name": "r²SCAN, by Fröhlich's model and Feynman's solution of it, from the band masses, the Born charges and the vibrations at Γ", "program": "dft", "known_error": "In our tests on six simple semiconductors and halides, the electrons' coupling lay within 20% of the value that follows from measurements in five (listed by Devreese, arXiv:cond-mat/0004497) and was half of it in CuCl (whose measured phonon we took from memory), and holes, edges of d or f bands and compounds of Pb, Bi or Po weren't tested."}, "notes": ["Spin–orbit coupling is left out. Where an edge is made of the levels of Ta or Se, other than s levels, it can change that carrier's mass severalfold, and the other values change with the mass.", "Masses are in electron masses, at the polar phonons' energy from each band edge, and α is the Fröhlich coupling. The model leaves out short-range forces, which can trap a carrier whatever its α.", "The remaining notes are on the crystal's structure and ground state.", "r²SCAN puts Cu's and Ag's filled d levels too high, so such a compound's gap is typically 0.6 to 1.1 eV too narrow, and can close."], "structure": {"cell": {"a": 11.33}, "sites": [["Cu", "24f", 0.2503, 0, 0], ["Ta", "4a", 0, 0, 0], ["Nb", "4b", 0.5, 0.5, 0.5], ["Se", "16e", 0.1245, 0.1245, 0.1245], ["Se", "16e", 0.6247, 0.6247, 0.6247]], "relaxed_in": "r²SCAN", "starting_structure": "a calculated one from the Materials Project"}, "values": {"electron_frohlich_coupling": 0.127, "electron_polaron_binding_meV": 4.1, "electron_polaron_mass_m_e": 1.2, "hole_frohlich_coupling": 0.1, "hole_polaron_binding_meV": 3.2, "hole_polaron_mass_m_e": 0.79, "mean_longitudinal_polar_phonon_meV": 32}, "ground_state": {"method": "r²SCAN", "program": "dft", "energy_above_hull_meV_per_atom": 0, "magnetic_order": "none"}, "notes_on_the_results": {"notes": ["ε∞ is 6.75 and ε₀ is 7.02, and 1/ε∞ − 1/ε₀, as a mean over directions, is 0.00556. The longitudinal polar modes that screen most lie between 18 and 40 meV.", "Electrons: the conductivity mass is 1.2, and α uses ⟨√m⟩² = 1.2. Summed over the polar modes, α is 0.13, and with a mean phonon of 32 meV the length √(ħ/2mω) is 9.8 Å. The polaron is bound by 4.1 meV, and its mass is 1.2.", "Holes: the conductivity mass is 0.78, and α uses ⟨√m⟩² = 0.75, over 3 bands. Summed over the polar modes, α is 0.10, and with a mean phonon of 32 meV the length √(ħ/2mω) is 12.5 Å. The polaron is bound by 3.2 meV, and its mass is 0.79. By direction and band, the masses run from about 0.48 to 2.3 or more, so one mass stands for them only roughly."]}, "run_times": {"this_property": ["r²SCAN DFPT Γ-point phonons, permittivity and Born charges with their ground state (16 atoms, 4×4×4 k-mesh, further k-points of its own for the field's response): 63 s on 16 vCPUs (AMD EPYC).", "r²SCAN single point with band energies, 2 runs (16 atoms, 3×3×3 k-mesh): 23 s (bands at 49 k-points) and 27 s (bands at 56 k-points) on 16 vCPUs (Intel Xeon).", "Together these used 30 vCPU-minutes."]}}